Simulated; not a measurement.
{"formula": "TlAgSe", "space_group": "Pnma", "property": "point defect", "of": {"defect": "Se vacancy"}, "method": {"name": "r²SCAN supercell at one k-point, searched from several starting structures in PBEsol, corrected for its size, and set against HSE06's band edges", "program": "VASP 6.6.1, with our DFT code for the band edges and the permittivity, and pydefect 0.10.1 for the correction", "known_error": "Seven anion vacancies' levels were 0.6 eV from measured ones on average; formation energies were 0.5 eV off for Schottky and Frenkel pairs, nearly all in halides, and a like calculation of neutral oxygen vacancies was 0.8 eV off."}, "notes": ["Charges from +2 to −2 were calculated, in a supercell of 48 atoms whose images lie 11.3 Å apart. There, at one mean-value k-point, away from Γ, VASP relaxed 13 defect structures with PBEsol, and then, with r²SCAN, the best at each charge that the defect held. A relaxation stops, often at its first step in the second functional, once it is predicted to gain under 4 meV more in the first or 8 meV in the second, and that gain is counted. One that runs out of steps may have up to 50 meV left. The size correction (after Kumagai and Oba) uses a static permittivity of 34 to 53 by axis.", "The remaining notes are on the crystal's structure and ground state.", "r²SCAN puts Cu's and Ag's filled d levels too high, so such a compound's gap is typically 0.6 to 1.1 eV too narrow, and can close.", "With spin–orbit coupling a gap in r²SCAN is usually too narrow, so it needn't be nearer the real one than the gap without."], "caution": "Some of these results are doubtful; see the notes after them.", "structure": {"cell": {"a": 8.419, "b": 4.67, "c": 7.559}, "sites": [["Tl", "4c", 0.0035, 0.25, 0.181], ["Ag", "4c", 0.3268, 0.25, 0.9155], ["Se", "4c", 0.1812, 0.25, 0.6016]], "relaxed_in": "r²SCAN", "starting_structure": "a calculated one from the Materials Project"}, "values": {"stable_charges": null, "transition_levels": null, "formation_energy_with_fermi_level_at_valence_band_top_eV": null, "formation_energy_with_fermi_level_in_mid_gap_eV": null}, "ground_state": {"method": "r²SCAN", "program": "our DFT code", "energy_above_hull_meV_per_atom": 0, "magnetic_order": "none"}, "notes_on_the_results": {"notes": ["The band edges are HSE06's, by our DFT code, 1.2 eV apart. Aligned by the mean electrostatic potential, HSE06's valence-band top lies 0.26 eV below r²SCAN's, and its conduction-band bottom level with r²SCAN's, whose gap is 0.90 eV with the supercell's settings. These values leave out spin–orbit coupling, which narrows the ground state's gap by 0.16 eV. Unless it is said below, a deep level stays put while those edges move, so its depth changes by that edge's shift.", "The defect's levels aren't settled, since at a charge of +1, −1 and −2 the whole cell rearranged. Started from the same rearrangement, the perfect supercell gains nothing that matters in PBEsol, so the rearrangement is the defect's own, and reaches too far for this cell.", "The study goes on without counting those runs of the defect, so none of the numbers below is settled. That leaves no calculated state at a charge of +1, −1 and −2, though one there may be stable. It may lie far lower, so any formation energy below may be far too high, and any charge beyond those that were calculated is a guess. As the Fermi level rises through the gap, the defect's charge goes from +2 to 0. (+2/0) isn't settled: at a charge of +1, a state that holds its electron may be missing. Whatever that state's energy, the charges +2 and 0 cross 0.56 eV above the valence-band top and 0.59 eV below the conduction-band bottom. The charge of 0 may not be stable at all, since the state at a charge of +1 may lie lower.", "At a charge of +2, one Ag atom nearby moves 1.2 Å away from the site, and then has 3 Se at 2.53 to 2.94 Å, 2 Tl at 2.94 to 3.05 Å and 1 Ag at 2.97 Å, while one other Ag atom moves 0.7 Å away from the site. At a charge of 0, one Ag atom nearby moves 2.6 Å, into the empty site, and then has 3 Ag at 2.78 to 2.85 Å and 3 Tl at 3.08 to 3.18 Å.", "Formation energy, not settled: 1.41 eV with the Fermi level in mid-gap (0.29 eV at the valence-band top and 1.41 eV at the conduction-band bottom), under the conditions of growth that favour the defect most, with a chemical potential, counted from the element at 0 K, of −0.53 eV for Se, in equilibrium with elemental Ag and solid Tl₂Se (structure by analogy). Under the conditions that favour it least, it costs 0.47 eV more.", "At a charge of +1, 0, −1 and −2 at least one starting structure didn't settle, or rearranged the whole cell, and is left out.", "These further numbers aren't settled. States at a charge of +1, −1 and −2 aren't counted, since the whole cell rearranged. If they are counted, then by r²SCAN's own states, at +2, +1, 0, −1 and −2, (+2/+1) lies 0.10 eV inside the conduction band, the uncounted state at a charge of +1 misses being stable by 0.69 eV, the uncounted state at a charge of −1 misses being stable by 0.05 eV and the uncounted state at a charge of −2 misses being stable by 0.01 eV. A carrier in a wide orbital is counted from its band edge there, and moves with it from r²SCAN to HSE06. The energy of so spread an electron depends on the cell. At its one k-point, the perfect crystal's lowest empty level lies 0.46 eV above the conduction-band bottom. The energy of so spread a hole depends on the cell. At its one k-point, the perfect crystal's highest filled level lies 0.21 eV below the valence-band top.", "At a charge of 0 it has in effect become Ag on Se's site beside a vacancy of Ag. No barrier to that change was calculated, so a plain vacancy may persist, with other levels. Only the nearest neighbours are listed, so longer bonds may be left out.", "Another form of this crystal is 1 meV per atom lower, so this one may be unstable to a distortion that this supercell can't hold."]}, "run_times": {"this_property": ["Our DFT code, r²SCAN single point (12 atoms, 45 k-points): 6 s on 4 vCPUs (AMD EPYC).", "Our DFT code, HSE06 single point with band energies (12 atoms, 54 k-points, bands at 6 k-points): 3.2 min on 16 vCPUs (AMD EPYC).", "Our DFT code, HSE06 single point (12 atoms, 54 k-points): 96 s on 16 vCPUs (AMD EPYC).", "Our DFT code, r²SCAN single point with band energies (12 atoms, 72 k-points, bands at 4 k-points): 17 s on 4 vCPUs (AMD EPYC).", "Our DFT code, r²SCAN DFPT Γ-point phonons, permittivity and Born charges with their ground state (12 atoms, 90 k-points, 360-point k-mesh for the density and further k-points of its own for the field's response): 2.5 min on 16 vCPUs (AMD EPYC).", "Our DFT code, r²SCAN DFPT Γ-point phonons with their ground state (12 atoms, 320 k-points): 2.4 min on 16 vCPUs (AMD EPYC).", "pydefect, finite-size charge corrections, 14 runs: 2 to 3 s each on 4 vCPUs, summing to 30 s.", "Its runs, timed or not, include those on the perfect crystal, and any on an element, but not those behind its hull of competing phases."]}}